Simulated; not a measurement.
{"material": "amorphous Si₅₃Zn₃₆Zr₁₁ oxide", "family": "silicate glasses and oxynitrides", "design": {"base": "Si", "second": "Zn", "second_percent": 36, "third": "Zr", "third_percent": 11, "fourth": null, "fourth_percent": 0, "nitrogen": 0}, "nominal_atomic_percent": {"O": 62.12, "Si": 20.08, "Zn": 13.64, "Zr": 4.17}, "method": "The learned potential PET-MAD-S 1.6 cooled 6 melts of about 100 atoms (starting temperature 3700 to 4100 K) at 81 to 90 K/ps, with its pressure corrected to DFT's, to 45% of their starting temperature, and then to 300 K in a few ps. r²SCAN+rVV10 then relaxed each glass's atoms and volume at 0 K. Springs kept the hot anions from pairing. So fast a quench leaves more disorder than a real glass has, and the composition may really crystallise or unmix. VASP then calculated the cells in r²SCAN+rVV10 at one k-point, without spin. A cell counts as relaxed if no force is over 0.15 eV/Å. A learned potential proposes how the ions follow a strain or a field, and directions in which it slides are pinned. That can leave one cell's modulus a fifth too high. The moduli are Voigt's averages, an upper bound. Neighbours are counted within 1.32 times the cation's usual distance to its three nearest anions, and their means are over the cations. The mean bond length averages each kind of bond's median. The formation energy is from the elements' crystals and molecules, whose runs had their own cutoff and k-meshes, with no correction. The electrons' responses are plain r²SCAN's. The spectrum is of independent electrons on a finer mesh, with the empty bands raised by HSE06's shift. Tauc's line is fitted where α is 30,000 to 200,000 per cm, and no gap is given where it ends well below the cells' lowest transitions. The index is at 633 nm, from ε∞ in a finite field, with that spectrum's dispersion.", "check_against_measurements": {"summary": "Against measurements on dense films and bulk glasses of oxides and oxynitrides, this method's mean error, and its root-mean-square error in a change, were: density 1% low and 5% (45 cases); Young's modulus 18% low and 21% (29 cases); index 1% high and 3% (34 cases); dielectric constant κ 3% low and 37% (76 cases); Tauc gap 13% low and 23% (31 cases, and 1 with no value). Over amorphous materials of all sorts, they were 1% high and 2% for 50 bond lengths, and 1% high and 13% for 53 coordination numbers. No formation energy or thermal conductivity was compared.", "properties": {"density": {"bar": "met", "least_change_taken_as_resolved": "12%"}, "Young's modulus": {"bar": "missed, with an error in a change of 21% (23% among films), against a bar of 11% and 64% for predicting no change", "least_change_taken_as_resolved": "26%"}, "refractive index": {"bar": "missed, with an error in a change of 4.1% among films, against a bar of 3.5% and 19% for predicting no change", "least_change_taken_as_resolved": "7%"}, "dielectric constant κ": {"bar": "missed, with an error in a change of 37% (45% among films), against a bar of 15% and 90% for predicting no change", "least_change_taken_as_resolved": "57%"}, "Tauc gap": {"bar": "missed, with an error in a change of 23%, against a bar of 9% and 39% for predicting no change", "least_change_taken_as_resolved": "26%"}, "mean bond length": {"bar": "missed, with an error in a change of 2.7% among films, against a bar of 2% and 22% for predicting no change", "least_change_taken_as_resolved": "4%"}, "mean coordination number": {"bar": "missed, with an error in a change of 13% (15% among films), against a bar of 10% and 69% for predicting no change", "least_change_taken_as_resolved": "17%"}}}, "density_g_per_cm3": {"mean": 3.54, "standard_error": 0.037, "cells": 6}, "youngs_modulus_gpa": {"mean": 78.379, "standard_error": 5.3, "cells": 6}, "refractive_index": {"mean": 1.683, "standard_error": 0.006, "cells": 4}, "static_dielectric_constant": {"mean": 8.089, "standard_error": 0.111, "cells": 4}, "tauc_gap_ev": {"mean": 5.2, "standard_error": 0.104, "cells": 4}, "mean_coordination": {"mean": 4.257, "standard_error": 0.03, "cells": 6}, "mean_bond_length_angstrom": {"mean": 1.825, "standard_error": 0.005, "cells": 6}, "formation_energy_ev_per_atom": {"mean": -2.645, "standard_error": 0.01, "cells": 6}, "reuss_lower_bound_on_youngs_modulus_gpa": 70.979, "neighbours": {"O": {"Si": {"number": 1.294, "median_distance_angstrom": 1.625}, "Zn": {"number": 0.903, "median_distance_angstrom": 1.988}, "Zr": {"number": 0.396, "median_distance_angstrom": 2.107}}, "Si": {"O": {"number": 4.0, "median_distance_angstrom": 1.625}}, "Zn": {"O": {"number": 4.136, "median_distance_angstrom": 1.988}}, "Zr": {"O": {"number": 5.88, "median_distance_angstrom": 2.107}}}, "spectrum": {"note": "Near and below the gap it includes the defect states that so fast a quench leaves.", "photon_energy_ev": [4.2, 4.7, 5.2, 5.7, 6.2, 6.7, 7.2, 7.7, 8.2], "epsilon_2": [0.0, 0.011, 0.062, 0.146, 0.356, 0.758, 1.122, 1.478, 1.61]}, "notes_on_the_results": {"remarks": ["HSE06's highest filled and lowest empty levels at Γ, which may be a defect's, lie 4.51, 4.94, 4.99, 4.74 eV apart in the cells. It puts the six levels on each side of the gap 1.32 eV further apart, on average, than r²SCAN does.", "Tauc's line is fitted to the cells' mean r²SCAN spectrum of independent electrons, raised by that much, where α is 30,000 to 200,000 cm⁻¹. α first reaches 10,000 cm⁻¹ at 5.35 eV and 100,000 cm⁻¹ at 6.55 eV.", "The cells' own indices are 1.700, 1.681, 1.670, 1.682, and those cells' mean density is 3.522 g/cm³."]}, "run_times": ["melt and quench on the learned potential PET-MAD-S 1.6 (with VASP's single points, to correct its pressure), 6 runs (98 to 101 atoms): 6,287 to 7,680 s each on 4 vCPUs (AMD EPYC).", "r²SCAN+rVV10 relaxation in VASP, 6 runs (98 to 101 atoms): 493 to 2,984 s each on 16 vCPUs (AMD EPYC, Intel Xeon).", "r²SCAN response to a field in VASP, 4 runs (98 to 100 atoms): 1,635 to 2,192 s each on 16 vCPUs (AMD EPYC).", "r²SCAN+rVV10 force constants in VASP, 4 runs (98 to 100 atoms): 1,122 to 2,279 s each on 16 vCPUs (AMD EPYC, Intel Xeon).", "r²SCAN+rVV10 elastic constants in VASP, 6 runs (98 to 101 atoms): 1,649 to 3,180 s each on 16 vCPUs (AMD EPYC, Intel Xeon).", "HSE06 levels in VASP, 4 runs (98 to 100 atoms): 126 to 247 s each on 16 vCPUs (AMD EPYC, Intel Xeon).", "r²SCAN optical spectrum in VASP, 4 runs (98 to 100 atoms): 608 to 744 s each on 16 vCPUs (AMD EPYC)."]}